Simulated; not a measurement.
{"material": "amorphous SiO₂/largely crystalline HfO₂ with an oxide layer of 75% Li and 25% Dy", "family": "dipole layers between amorphous silica and largely crystalline hafnia", "design": {"dopant": "Li", "codopant": "Dy", "share": 25}, "added_cations_1e14_per_cm2": {"Dy": 1.81, "Li": 5.44}, "method": "Learned potentials made this structure. NEP89 quenched the two films, and PET-MAD relaxed them, and then, with every mass set to 25 u, melted the middle of the stack at 5000 K, held it at 3200 K for 4.5 ps, cooled it to 1400 K in 9 ps and then to 100 K, and relaxed it. r²SCAN in our DFT code at 500 eV (PAW, Γ point, dipole correction) then relaxed it for up to 12 steps, towards 0.12 eV/Å. Atoms tagged 0 stayed where the potentials put them, and those tagged 2 moved as one body. The undoped stacks' and crystalline oxides' values were calculated beforehand in our DFT code, with the same PAW files. A threshold shift is the vacuum step of a blank, which is the same stack with a layer of HfO₂, less this stack's. The learned potential is poor for open 4f shells, so it melted Y in place of Dy, and only the DFT relaxation tells the two apart. There Dy is trivalent, with its 4f electrons held in the core, so their levels are left out of the gap.", "check_against_measurements": "This method missed its check: for six elements, differences between mean shifts were 0.32 V off, where 0.25 was allowed and predicting no change gives 0.44. That supports a large change's direction, and not its size. The other quantities are unchecked. Measured with Dy alone, in other stacks: about −0.25 V from a 1 nm cap, of which an unknown share reached the interface (Van Elshocht et al., Journal of Vacuum Science and Technology B 27, 209, 2009). No measured shift was compared for Li.", "limits": "There is no silicon channel, gate metal or fixed charge, and the layer was put at the interface by hand. The potentials have no explicit long-range electrostatics. PET-MAD's energies favour large dipoles more than r²SCAN's do, so it probably exaggerates differences between layers. The slab's free faces can set its gap. The melt's height is fixed by an assumed volume for each oxide, which the added thickness mostly repeats.", "note": "This is one small glass. Its step scatters from glass to glass by 0.6 to 1.2 V, depending on the layer, so only the mean of many is a prediction. A state's shares are as our DFT code divides it among the atoms, and another division would give other shares.", "caution": "Some of these results are doubtful; see the notes after them.", "zero_of_the_shifts": "The blank only adds HfO₂ to HfO₂, which should shift nothing, yet its vacuum step lies 0.26 ± 0.05 V from that of the stack with no layer, for an unknown cause. So the zero of these shifts is unsure by about that much, and those from the blank were mostly more negative than the measured ones.", "threshold_shift_of_all_cells_V": {"mean": -0.707, "standard_error": 0.075, "cells": 128, "mean_from_the_stack_with_no_layer": -0.443}, "r2SCAN": {"vacuum_step_hafnia_less_silica_eV": -0.692, "slab_gap_eV": 3.557, "highest_filled_state_shares": {"Si": 0.03, "O": 0.94, "Hf": 0.0, "Dy": 0.0, "Li": 0.02}, "lowest_empty_state_shares": {"Si": 0.0, "O": 0.4, "Hf": 0.6, "Dy": 0.0, "Li": 0.0}, "threshold_shift_V": -1.283, "largest_force_left_eV_per_angstrom": 0.077, "dopants": {"Dy": {"effective_coordination_number": 5.46, "oxygen_bond_angstrom": 2.298, "share_of_its_oxygens_on_Si": 0.83, "share_of_its_oxygens_on_Hf": 0.5}, "Li": {"effective_coordination_number": 2.61, "oxygen_bond_angstrom": 1.943, "share_of_its_oxygens_on_Si": 0.69, "share_of_its_oxygens_on_Hf": 0.44}}, "Si_O_Si_bridges": 37, "oxygens_on_one_Si": 22, "O_O_bonds": 0}, "structure_from_the_learned_potentials": {"cell_angstrom": [10.5, 10.5, 28.0], "elements": "Si Si O O O Si O Si Si O O Si O O Si O O O O O O Si O O Si Si Si Si O O O Si O O O O Si O Si O O O O O Si O O O Si O O Si O Si O O Si O O O Si O Si O O O O O Si O Si O O O O Hf O Hf O Hf O O Hf O Hf Hf O O Hf O O O Hf O Hf O Hf O O O Hf O Hf O Hf Hf O Hf O O O O O O O O O O O O Hf O O O O Hf Hf O O Hf O O O Hf Hf Hf O Hf O O Hf O O O Dy O Li Dy Li Li Li O Li O O Li O O", "tags": "01101100010001111011011010111101100111011111110010010011101000001100010021211111222212222112121221111122111221211121212122121212122221222111221111111111111111", "positions_angstrom": [[5.265, 9.789, 6.271], [7.395, 5.854, 9.313], [9.698, 4.88, 15.836], [4.364, 3.748, 6.676], [0.477, 6.395, 10.44], [0.62, 5.642, 15.523], [2.082, 4.79, 7.326], [4.171, 7.804, 8.284], [0.012, 1.104, 6.998], [9.717, 10.188, 14.059], [4.382, 6.175, 8.004], [0.307, 8.926, 6.006], [2.952, 1.602, 7.481], [4.214, 4.081, 14.088], [0.022, 7.896, 10.834], [3.904, 7.474, 17.15], [8.668, 7.58, 14.799], [5.263, 8.869, 7.648], [8.505, 5.368, 10.431], [0.586, 0.558, 11.761], [6.665, 4.502, 8.797], [5.408, 2.931, 14.171], [1.828, 2.946, 9.224], [0.81, 10.486, 6.11], [10.424, 0.982, 13.177], [8.231, 9.89, 6.243], [4.975, 7.462, 13.919], [5.508, 8.116, 10.83], [6.076, 6.394, 14.325], [1.343, 8.804, 10.82], [0.596, 0.721, 8.496], [9.518, 6.964, 13.568], [7.437, 2.087, 17.134], [3.448, 6.298, 5.635], [4.139, 8.991, 5.345], [0.905, 6.682, 16.756], [1.946, 10.23, 11.359], [6.809, 2.735, 10.835], [2.056, 1.378, 8.814], [1.988, 4.79, 15.314], [9.373, 8.391, 9.783], [1.216, 1.253, 14.216], [6.499, 6.999, 10.063], [10.383, 1.449, 16.826], [10.122, 5.006, 10.314], [5.006, 7.651, 12.309], [1.498, 8.148, 5.215], [10.365, 4.466, 8.803], [2.08, 3.175, 18.203], [6.758, 9.815, 5.585], [2.825, 8.132, 7.426], [5.777, 3.464, 9.801], [8.307, 6.558, 8.096], [2.994, 7.885, 5.818], [4.16, 8.058, 9.857], [2.636, 0.544, 10.076], [3.579, 5.134, 15.132], [8.932, 0.849, 6.635], [9.793, 7.89, 12.283], [9.318, 9.075, 5.317], [3.603, 5.219, 6.896], [0.397, 2.699, 6.887], [4.455, 2.186, 7.282], [5.073, 0.924, 6.445], [4.507, 4.093, 10.477], [10.369, 3.965, 11.457], [5.297, 2.321, 8.681], [10.45, 8.149, 7.425], [1.056, 3.74, 7.996], [5.121, 1.664, 13.2], [9.045, 8.014, 8.254], [8.076, 9.159, 7.676], [2.105, 5.651, 22.725], [2.048, 9.259, 15.397], [9.1, 5.651, 22.722], [9.151, 3.157, 17.408], [7.361, 4.531, 16.995], [3.99, 6.007, 18.604], [0.259, 9.392, 17.313], [7.384, 5.95, 18.575], [9.094, 2.841, 22.781], [2.099, 0.4, 22.731], [0.352, 1.692, 22.359], [0.355, 0.439, 20.775], [7.627, 5.709, 15.221], [9.107, 9.53, 21.262], [9.105, 0.402, 22.733], [0.351, 3.165, 20.973], [3.852, 6.941, 22.357], [5.563, 1.769, 18.757], [5.125, 8.864, 14.748], [5.602, 8.091, 22.784], [0.436, 10.466, 15.554], [5.598, 0.4, 22.718], [2.195, 8.51, 17.412], [7.36, 0.433, 20.775], [2.103, 4.278, 21.254], [9.12, 1.825, 18.968], [9.186, 6.944, 18.6], [1.788, 1.781, 18.987], [5.66, 8.576, 17.355], [3.899, 10.085, 17.066], [9.098, 4.276, 21.255], [7.338, 5.687, 20.775], [0.341, 5.869, 18.636], [3.783, 0.757, 18.677], [4.314, 4.969, 16.623], [5.595, 4.28, 21.258], [2.105, 2.843, 22.782], [9.078, 4.487, 19.02], [2.102, 8.093, 22.783], [7.032, 7.041, 16.829], [2.151, 9.783, 19.055], [5.59, 9.781, 19.069], [7.357, 8.411, 20.972], [3.468, 2.615, 17.552], [5.598, 5.648, 22.736], [8.993, 9.803, 19.177], [3.84, 0.431, 20.77], [0.712, 3.857, 17.628], [5.603, 9.522, 21.254], [5.595, 2.841, 22.782], [2.439, 4.475, 19.13], [3.854, 8.407, 20.964], [2.085, 7.003, 18.898], [3.847, 1.691, 22.351], [5.636, 3.192, 17.315], [3.85, 3.155, 20.957], [5.561, 4.559, 18.997], [7.352, 6.94, 22.359], [0.355, 8.411, 20.962], [0.357, 5.688, 20.77], [7.345, 3.161, 20.963], [0.13, 0.458, 18.701], [0.355, 6.944, 22.353], [2.104, 9.529, 21.256], [3.857, 5.684, 20.773], [7.358, 0.602, 18.588], [2.939, 10.014, 12.593], [0.518, 6.576, 14.157], [7.348, 1.694, 22.353], [9.108, 8.091, 22.785], [5.681, 7.136, 18.924], [7.292, 9.775, 17.017], [3.844, 0.2, 14.463], [5.126, 2.198, 15.621], [6.812, 9.889, 9.16], [8.268, 3.643, 12.261], [5.915, 0.984, 11.573], [8.952, 8.569, 17.705], [2.827, 3.774, 10.83], [6.145, 9.575, 10.802], [7.928, 9.322, 15.017], [8.672, 5.6, 13.349], [9.253, 2.022, 13.133], [2.044, 7.84, 14.051], [3.577, 6.66, 14.414], [6.84, 3.74, 14.167]]}, "structure_after_r2SCAN": {"cell_angstrom": [10.5, 10.5, 28.0], "elements": "Si Si O O O Si O Si Si O O Si O O Si O O O O O O Si O O Si Si Si Si O O O Si O O O O Si O Si O O O O O Si O O O Si O O Si O Si O O Si O O O Si O Si O O O O O Si O Si O O O O Hf O Hf O Hf O O Hf O Hf Hf O O Hf O O O Hf O Hf O Hf O O O Hf O Hf O Hf Hf O Hf O O O O O O O O O O O O Hf O O O O Hf Hf O O Hf O O O Hf Hf Hf O Hf O O Hf O O O Dy O Li Dy Li Li Li O Li O O Li O O", "tags": "01101100010001111011011010111101100111011111110010010011101000001100010021211111222212222112121221111122111221211121212122121212122221222111221111111111111111", "positions_angstrom": [[5.265, 9.789, 6.271], [7.412, 5.841, 9.305], [9.828, 4.744, 15.68], [4.364, 3.748, 6.676], [0.507, 6.417, 10.351], [0.752, 5.486, 15.343], [2.082, 4.79, 7.326], [4.171, 7.804, 8.284], [0.012, 1.104, 6.998], [9.812, 10.146, 13.923], [4.382, 6.175, 8.004], [0.307, 8.926, 6.006], [2.952, 1.602, 7.481], [4.332, 3.914, 13.925], [0.066, 7.91, 10.774], [4.026, 7.303, 16.997], [8.829, 7.495, 14.75], [5.263, 8.869, 7.648], [8.53, 5.363, 10.417], [0.694, 0.572, 11.681], [6.665, 4.502, 8.797], [5.526, 2.77, 14.025], [1.827, 2.943, 9.223], [0.81, 10.486, 6.11], [10.538, 0.968, 13.106], [8.231, 9.89, 6.243], [5.097, 7.311, 13.853], [5.532, 8.103, 10.791], [6.21, 6.241, 14.189], [1.39, 8.804, 10.732], [0.596, 0.721, 8.496], [9.632, 6.892, 13.486], [7.558, 1.906, 16.965], [3.448, 6.298, 5.635], [4.139, 8.991, 5.345], [1.061, 6.502, 16.585], [2.03, 10.201, 11.295], [6.842, 2.716, 10.789], [2.056, 1.378, 8.814], [2.095, 4.606, 15.106], [9.376, 8.408, 9.777], [1.345, 1.163, 14.138], [6.51, 6.987, 10.029], [10.504, 1.258, 16.672], [10.155, 5.03, 10.297], [5.07, 7.612, 12.266], [1.498, 8.148, 5.215], [10.365, 4.466, 8.803], [2.2, 2.986, 18.024], [6.758, 9.815, 5.585], [2.825, 8.132, 7.426], [5.786, 3.46, 9.793], [8.307, 6.558, 8.096], [2.994, 7.885, 5.818], [4.159, 8.056, 9.855], [2.709, 0.524, 10.019], [3.687, 4.957, 14.972], [8.932, 0.849, 6.635], [9.88, 7.871, 12.239], [9.318, 9.075, 5.317], [3.603, 5.219, 6.896], [0.397, 2.699, 6.887], [4.455, 2.186, 7.282], [5.073, 0.924, 6.445], [4.528, 4.104, 10.47], [10.45, 4.004, 11.437], [5.297, 2.321, 8.681], [10.45, 8.149, 7.425], [1.056, 3.74, 7.996], [5.246, 1.497, 13.066], [9.045, 8.014, 8.254], [8.076, 9.159, 7.676], [2.232, 5.454, 22.545], [2.181, 9.081, 15.215], [9.228, 5.453, 22.542], [9.273, 2.963, 17.251], [7.49, 4.36, 16.847], [4.113, 5.835, 18.442], [0.384, 9.202, 17.131], [7.513, 5.77, 18.43], [9.221, 2.644, 22.601], [2.226, 0.203, 22.551], [0.479, 1.495, 22.179], [0.482, 0.241, 20.596], [7.761, 5.588, 15.127], [9.234, 9.332, 21.082], [9.232, 0.204, 22.553], [0.478, 2.968, 20.793], [3.98, 6.743, 22.177], [5.686, 1.586, 18.58], [5.268, 8.689, 14.723], [5.729, 7.893, 22.604], [0.577, 10.295, 15.39], [5.725, 0.203, 22.538], [2.309, 8.317, 17.233], [7.487, 0.236, 20.595], [2.23, 4.081, 21.074], [9.242, 1.636, 18.801], [9.327, 6.744, 18.416], [1.906, 1.598, 18.815], [5.771, 8.409, 17.175], [4.012, 9.938, 16.876], [9.225, 4.078, 21.076], [7.466, 5.49, 20.595], [0.476, 5.668, 18.459], [3.897, 0.577, 18.506], [4.417, 4.796, 16.457], [5.722, 4.083, 21.078], [2.232, 2.645, 22.602], [9.202, 4.292, 18.858], [2.23, 7.895, 22.603], [7.168, 6.879, 16.692], [2.279, 9.594, 18.875], [5.701, 9.599, 18.887], [7.484, 8.214, 20.792], [3.592, 2.434, 17.383], [5.725, 5.451, 22.556], [9.115, 9.606, 18.99], [3.968, 0.234, 20.59], [0.834, 3.668, 17.45], [5.73, 9.325, 21.074], [5.722, 2.643, 22.602], [2.558, 4.281, 18.956], [3.981, 8.21, 20.784], [2.203, 6.816, 18.736], [3.974, 1.494, 22.171], [5.766, 3.013, 17.157], [3.977, 2.958, 20.777], [5.685, 4.371, 18.827], [7.479, 6.743, 22.179], [0.482, 8.214, 20.782], [0.484, 5.491, 20.59], [7.472, 2.963, 20.783], [0.251, 0.257, 18.525], [0.482, 6.747, 22.173], [2.231, 9.331, 21.076], [3.984, 5.487, 20.593], [7.478, 0.418, 18.415], [3.031, 9.931, 12.507], [0.642, 6.451, 14.0], [7.475, 1.497, 22.173], [9.235, 7.893, 22.605], [5.803, 6.951, 18.756], [7.402, 9.616, 16.835], [4.001, 0.058, 14.384], [5.232, 2.021, 15.466], [6.745, 9.85, 9.057], [8.34, 3.591, 12.188], [5.993, 0.929, 11.434], [9.08, 8.366, 17.493], [2.834, 3.815, 10.828], [6.172, 9.556, 10.733], [8.041, 9.242, 14.9], [8.76, 5.55, 13.247], [9.394, 2.033, 13.084], [2.187, 7.71, 13.844], [3.698, 6.498, 14.293], [6.947, 3.59, 14.06]]}, "notes_on_the_results": {"known_limit": "Where our DFT code holds a lanthanide's 4f shell in the core, it uses pslibrary's PAW files with an added f projector. That projector was set by agreement with VASP, so a repeat in VASP isn't wholly independent. "}, "run_times": ["melt and quench of 2 cells with the learned potential PET-MAD, 64 runs (158 atoms): 2,567 to 4,824 s each on 4 vCPUs (AMD EPYC, Intel Xeon).", "r²SCAN relaxation in our DFT code, 128 runs (158 atoms): 110 to 700 s each on 16 vCPUs (AMD EPYC, Intel Xeon).", "HSE06 single point in our DFT code, 4 runs (158 atoms): 462 to 659 s each on 16 vCPUs (AMD EPYC)."]}